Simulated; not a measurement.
{"formula": "Sr2Zn6Si3", "space_group": "P-62m", "property": "Bader charges", "method": {"name": "r²SCAN, with Bader's analysis of the density", "program": "our DFT code", "known_error": "In our tests on over 100 crystals, our DFT code's and VASP's mean charges of an element differed by 0.01 e in the median, and by about 0.3 e at most, in perchlorates, where our DFT code's match a calculation with all the electrons."}, "notes": ["Sites are numbered by element in the order of the structure's list, and are given only where an element's atoms differ by 0.05 e or more.", "A Bader charge is not an oxidation state: in a salt it's usually smaller, and in an alloy it also counts how the atoms share the space.", "Our own script averages the atoms' charges, and gives any maximum of the density on a bond between two like atoms of a non-metal or metalloid to those atoms.", "Electrons between the atoms, as in an electride, count as an atom's unless the density has a maximum there."], "values": {"mean_charges_e": {"Sr": 1.36, "Zn": -0.02, "Si": -0.87}, "charges_of_unlike_sites_e": {"Zn1": -0.08, "Zn2": 0.05}, "mean_basin_volumes_Å3": {"Sr": 18.3, "Zn": 17.2, "Si": 23.6}}, "structure": {"cell": {"a": 7.616, "c": 4.199}, "sites": [["Sr", "2c", "1/3", "2/3", 0], ["Zn", "3f", 0.1884, 0, 0], ["Zn", "3g", 0.6956, 0, 0.5], ["Si", "3g", 0.3562, 0, 0.5]], "relaxed_in": "r²SCAN", "starting_structure": "a calculated one, made by putting other elements into a structure from the Materials Project or the Crystallography Open Database and relaxing it with the learned potential PET-OMat"}, "ground_state": {"method": "r²SCAN", "program": "our DFT code", "energy_above_hull_meV_per_atom": 18, "magnetic_order": "none"}, "run_times": {"this_property": ["Our DFT code, r²SCAN single point with Bader charges (11 atoms, 588 k-points): 43 s on 4 vCPUs (AMD EPYC)."]}}